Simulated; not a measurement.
{"formula": "LaTa3O9", "space_group": "P2_1/m", "property": "Seebeck coefficient against doping and temperature", "of": {"carriers": "holes"}, "method": {"name": "Boltzmann equation at a constant relaxation time, on HSE06's bands with spin–orbit coupling, as our own script fitted them to its levels and r²SCAN's", "program": "The DFT code and BoltzTraP2 26.3.1", "known_error": "In our only tests with gaps over 1 eV in r²SCAN, on three oxides and TiCoSb, whose gaps reach 2.2 eV, it fell short of all 14 measured coefficients, typically by a third. Our checks add no k-points between the lines that a note describes, so a value can occasionally be off by several times what they show, above all where many bands cross near an edge, as in a supercell."}, "notes": ["Each mass is that of one parabolic band with as many holes and the same conductivity or Seebeck coefficient.", "The values without an axis are for grains of all orientations side by side. In so low a symmetry the axes are the conductivity's principal ones, which are found anew at each doping and temperature.", "While one sign of carrier conducts, the coefficient depends on how the relaxation time changes with energy, and not on its length. The second set of values has scattering in proportion to the density of states, which in doped crystals missed measurements by more, nearly always falling short, and sometimes had the wrong sign.", "Doping only moves the Fermi level in the static crystal's bands, which is crude at 10²¹ per cm³. Phonon drag and polarons are left out, and whether the crystal can be so doped or so heated isn't calculated.", "The remaining notes are on the crystal's structure and ground state.", "In a wide-gap oxide of Ti, V, Nb, Ta, Mo or W, the gap in r²SCAN is typically 0 to 15% below the measured edge of absorption, by our tests."], "caution": "Some of these results are doubtful; see the notes after them.", "values": {"net_doping_per_cm3": [1e+18, 1e+19, 1e+20, 1e+21], "seebeck_coefficient_microvolt_per_K": {"300 K": [753, 554, 357, 165], "600 K": [822, 623, 425, 228], "900 K": [858, 660, 461, 264]}, "seebeck_coefficient_with_scattering_by_density_of_states_microvolt_per_K": {"300 K": [706, 508, null, null], "600 K": [794, 596, 398, 205], "900 K": [847, 648, 450, 255]}, "seebeck_coefficient_by_axis_microvolt_per_K": {"best conducting": {"300 K": [null, null, null, null], "600 K": [null, null, null, null], "900 K": [873, 674, 476, 278]}, "second": {"300 K": [737, 539, 340, 140], "600 K": [786, 588, 389, 189], "900 K": [816, 618, 419, 219]}, "third": {"300 K": [795, 597, 401, 218], "600 K": [866, 667, 469, 271], "900 K": [890, 691, 493, 294]}}, "conductivity_over_relaxation_time_1e18_per_ohm_m_s": {"300 K": [null, null, null, 5.8], "600 K": [0.0042, 0.042, 0.41, 3.8], "900 K": [0.0031, 0.031, 0.31, 2.9]}, "conductivity_over_relaxation_time_by_axis_1e18_per_ohm_m_s": {"best conducting": {"300 K": [null, null, null, null], "600 K": [null, null, null, null], "900 K": [0.0059, 0.059, 0.59, 5.7]}, "second": {"300 K": [0.0084, 0.084, 0.83, 7.0], "600 K": [0.0042, 0.042, 0.42, 3.7], "900 K": [0.0026, 0.026, 0.26, 2.4]}, "third": {"300 K": [0.00089, 0.0089, 0.089, 0.86], "600 K": [0.00082, 0.0082, 0.082, 0.81], "900 K": [0.00073, 0.0073, 0.073, 0.72]}}, "fermi_level_below_the_valence_band_top_eV": {"300 K": [-0.17, -0.11, -0.05, 0.02], "600 K": [-0.4, -0.28, -0.16, -0.04], "900 K": [-0.65, -0.47, -0.29, -0.1]}, "conductivity_mass_in_electron_masses": {"300 K": [null, null, null, 4.9], "600 K": [6.8, 6.8, 6.8, 7.4], "900 K": [9.1, 9.1, 9.1, 9.6]}, "seebeck_mass_in_electron_masses": {"300 K": [7.5, 7.5, 7.4, 7.0], "600 K": [6.4, 6.3, 6.3, 6.1], "900 K": [5.6, 5.6, 5.6, 5.5]}, "highest_power_factor_over_relaxation_time_1e10_W_per_m_K2_s": {"300 K": null, "600 K": 20, "900 K": 20}, "doping_at_that_power_factor_per_cm3": {"300 K": null, "600 K": 1e+21, "900 K": 1e+21}, "seebeck_coefficient_at_that_power_factor_microvolt_per_K": {"300 K": null, "600 K": 228, "900 K": 264}, "gap_of_these_bands_eV": 4.65}, "structure": {"cell": {"a": 5.489, "b": 7.6, "c": 8.212, "beta": 92.32}, "sites": [["La", "2e", 0.0332, 0.25, 0.4348], ["Ta", "2a", 0, 0, 0], ["Ta", "4f", 0.4751, 0.0068, 0.6999], ["O", "2e", 0.0785, 0.25, 0.9875], ["O", "2e", 0.3637, 0.25, 0.6641], ["O", "2e", 0.449, 0.25, 0.3121], ["O", "4f", 0.1595, 0.5504, 0.7888], ["O", "4f", 0.27, 0.535, 0.4682], ["O", "4f", 0.3126, 0.5449, 0.1237]], "relaxed_in": "r²SCAN", "starting_structure": "a calculated one from the Alexandria database"}, "ground_state": {"method": "r²SCAN", "program": "dft", "energy_above_hull_meV_per_atom": 0, "magnetic_order": "none"}, "notes_on_the_results": {"notes": ["The bands are r²SCAN's, corrected by a fit to HSE06's own levels at 36 k-points. Near the edges the fit misses a point that is left out of it by about 4 meV, on average.", "The bands have a gap of 4.65 eV, against a gap of 3.63 eV in r²SCAN with spin–orbit coupling. HSE06 places f bands only roughly, so these results would be unreliable if the narrow f bands of La lay near a band edge, which this calculation doesn't tell.", "Within 0.3 eV of their top, the valence bands have maxima at a point near k = (0.25, 0.33, −0.23) (2 valleys), at Γ (one valley, 0.05 eV lower), at the zone-boundary point k = (0.5, 0, −0.5) (one valley, 0.08 eV lower), at a point near k = (0.25, 0.5, −0.4) (one valley, 0.13 eV lower) and further off at other points. Here k is in the reciprocal axes of the conventional cell. Valleys with a barrier of under 15 meV between them count as one. Where two bands cross, the interpolation can make the crossing look like a valley.", "The sums count the calculated bands' states within 1.2 eV of the band edges, with BoltzTraP2's limit on the Fermi function's argument (fd._FD_XMAX) set to 60. For the second set, our script finds the mean squared velocity at each energy in bins of 0.005 meV, on up to eight randomly shifted k-meshes.", "BoltzTraP2 interpolated the bands from 1,661 k-points that symmetry leaves distinct, and misses further points near the edges by about 1 meV. The crystal's lattice planes lie up to 8.2 Å apart, so each k-point near a band edge was put on a line of 16 across the zone, at right angles to those planes. As a check, the sums were repeated with lines of half as many, and with a Fourier series that is smoother from one line to the next, each time with other random shifts. That changes the given tables of Seebeck coefficients and conductivities by 5% or less, with a coefficient's size taken as at least 86 μV/K and at most 500. Any that it changes by over 5%, or doesn't give, is null, as is an axis's coefficient wherever its conductivity is. So is any mass or power factor that rests on one, or itself changes by over 10%, or whose best doping isn't settled.", "The highest power factor is sought among the dopings of 10¹⁷ to 10²¹ per cm³ that give the coefficient the carriers' own sign, and leave the Fermi level within 0.5 eV of the gap. At 600 and 900 K it is still rising at one of those limits."]}, "run_times": {"this_property": ["r²SCAN+SOC single point with band energies, 8 runs (26 atoms, 24 k-points): from 16 s (bands at 6 k-points) to 56 s (bands at 64 k-points) on 16 vCPUs (AMD EPYC), summing to 5.2 min.", "Gaussian-process model of a hybrid's correction to the bands, 3 runs: 2 to 3 s each on 4 vCPUs (AMD EPYC), summing to 7 s.", "HSE06+SOC single point with band energies, 4 runs (26 atoms, 12 k-points, light settings): from 68 s (bands at 6 k-points) to 81 s (bands at 9 k-points) on 32 vCPUs (AMD EPYC), summing to 5.0 min.", "r²SCAN+SOC single point with band energies, 20 runs (26 atoms, 24 k-points): from 59 s (bands at 70 k-points) to 6.0 min (bands at 69 k-points) on 16 vCPUs (Intel Xeon), summing to 47 min.", "BoltzTraP2, band interpolation and Boltzmann transport, 3 runs (26 atoms, 22 bands): from 28 s (836 irreducible k-points) to 36 s (1,661 irreducible k-points) on 4 vCPUs (AMD EPYC), summing to 99 s.", "BoltzTraP2, band interpolation and search for valleys (26 atoms, 22 bands, 284 irreducible k-points): 4 s on 4 vCPUs (AMD EPYC).", "Together these used 17 vCPU-hours."]}}